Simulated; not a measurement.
{"material": "amorphous SiO₂/largely crystalline HfO₂ with an oxide layer of 75% Mo and 25% Ta", "family": "dipole layers between amorphous silica and largely crystalline hafnia", "design": {"dopant": "Ta", "codopant": "Mo", "share": 75}, "added_cations_1e14_per_cm2": {"Mo": 5.44, "Ta": 1.81}, "method": "Learned potentials made this structure. NEP89 quenched the two films, and PET-MAD relaxed them, and then, with every mass set to 25 u, melted the middle of the stack at 5000 K, held it at 3200 K for 4.5 ps, cooled it to 1400 K in 9 ps and then to 100 K, and relaxed it. r²SCAN at 500 eV (PAW, Γ point, dipole correction) then relaxed it for up to 12 steps, towards 0.12 eV/Å. Atoms tagged 0 stayed where the potentials put them, and those tagged 2 moved as one body. The undoped stacks' and crystalline oxides' values were calculated beforehand in the DFT code, with the same PAW files. A threshold shift is the vacuum step of a blank, which is the same stack with a layer of HfO₂, less this stack's.", "check_against_measurements": "This method missed its check: for six elements, differences between mean shifts were 0.32 V off, where 0.25 was allowed and predicting no change gives 0.44. That supports a large change's direction, and not its size. The other quantities are unchecked. No measured shift was compared for Mo.", "limits": "There is no silicon channel, gate metal or fixed charge, and the layer was put at the interface by hand. The potentials have no explicit long-range electrostatics. PET-MAD's energies favour large dipoles more than r²SCAN's do, so it probably exaggerates differences between layers. The slab's free faces can set its gap. The melt's height is fixed by an assumed volume for each oxide, which the added thickness mostly repeats.", "note": "This is one small glass. Its step scatters from glass to glass by 0.6 to 1.2 V, depending on the layer, so only the mean of many is a prediction. A state's shares are as the DFT code divides it among the atoms, and another division would give other shares.", "zero_of_the_shifts": "The blank only adds HfO₂ to HfO₂, which should shift nothing, yet its vacuum step lies 0.26 ± 0.05 V from that of the stack with no layer, for an unknown cause. So the zero of these shifts is unsure by about that much, and those from the blank were mostly more negative than the measured ones.", "threshold_shift_of_all_cells_V": {"mean": -0.42, "standard_error": 0.08, "cells": 127, "mean_from_the_stack_with_no_layer": -0.156}, "r2SCAN": {"vacuum_step_hafnia_less_silica_eV": -1.23, "slab_gap_eV": 1.947, "highest_filled_state_shares": {"O": 0.95, "Si": 0.0, "Hf": 0.05, "Mo": 0.0, "Ta": 0.0}, "lowest_empty_state_shares": {"O": 0.4, "Si": 0.0, "Hf": 0.03, "Mo": 0.57, "Ta": 0.0}, "threshold_shift_V": -0.694, "largest_force_left_eV_per_angstrom": 0.116, "dopants": {"Mo": {"effective_coordination_number": 4.01, "oxygen_bond_angstrom": 1.795, "share_of_its_oxygens_on_Si": 0.08, "share_of_its_oxygens_on_Hf": 0.48}, "Ta": {"effective_coordination_number": 5.84, "oxygen_bond_angstrom": 1.999, "share_of_its_oxygens_on_Si": 0.09, "share_of_its_oxygens_on_Hf": 0.55}}, "Si_O_Si_bridges": 47, "oxygens_on_one_Si": 2, "O_O_bonds": 0}, "structure_from_the_learned_potentials": {"cell_angstrom": [10.5, 10.5, 31.0], "elements": "O O O O O Si O Si O O O O Si O Si O Si O Si O O O O Si O Si Si Si O Si O O O Si O Si Si O Si Si O O Si O O Si O Si O O O O O O O Si Si O O O O Si O O O O O O Si O O Si O O O O Hf O Hf Hf Hf Hf O O O O O O O Hf O O O O O O Hf O Hf Hf O O O O O O Hf O O O O Hf O Hf O O O Hf O Hf O O O O Hf O O O O O Hf Hf Hf O O Hf Hf O O Hf O Hf Hf Hf O O O O Mo Mo Mo O O Mo O O O O O O O O O Mo O O Mo O Ta O Ta O O O O", "tags": "1110100010101001100111111110100100011111110100100011001110100000010000101121112222212122212111212212111121221121212122222211221222121111121121121111111111111111111111111111111", "positions_angstrom": [[4.146, 1.798, 10.536], [2.549, 7.777, 10.222], [5.699, 5.94, 11.691], [7.817, 4.798, 8.264], [10.326, 4.103, 12.457], [1.522, 1.25, 6.513], [5.402, 3.393, 8.007], [4.64, 0.647, 6.644], [5.933, 10.363, 13.012], [2.52, 8.545, 5.693], [4.039, 4.717, 10.025], [1.077, 5.396, 6.994], [4.487, 0.442, 9.717], [9.558, 6.74, 8.225], [8.636, 4.002, 7.108], [9.676, 0.826, 9.644], [2.904, 7.752, 11.811], [3.071, 0.876, 6.399], [10.462, 2.067, 8.867], [7.034, 8.271, 11.93], [1.75, 8.396, 12.73], [7.538, 6.741, 9.963], [3.628, 0.976, 12.962], [9.629, 5.43, 11.864], [10.231, 1.483, 12.116], [0.151, 8.221, 12.728], [6.655, 9.826, 11.668], [1.106, 8.886, 6.41], [8.145, 5.832, 12.401], [4.436, 5.568, 6.012], [0.708, 10.421, 5.95], [0.55, 2.952, 10.085], [4.964, 9.688, 6.011], [10.241, 6.297, 6.806], [1.336, 2.779, 5.908], [4.371, 10.059, 13.234], [4.338, 5.104, 11.569], [7.929, 0.268, 11.455], [3.59, 2.292, 11.988], [9.512, 0.34, 11.212], [3.223, 6.179, 12.1], [9.522, 5.089, 10.284], [2.011, 4.146, 6.54], [10.061, 9.39, 11.745], [1.316, 8.785, 8.037], [4.153, 4.334, 8.492], [2.066, 2.781, 12.124], [5.995, 3.208, 6.483], [0.04, 7.7, 6.028], [4.352, 5.691, 7.633], [10.485, 6.772, 12.031], [6.908, 9.822, 15.408], [7.597, 3.036, 6.377], [9.241, 5.176, 6.138], [3.053, 10.19, 9.616], [0.527, 2.837, 11.701], [7.084, 6.713, 11.522], [9.753, 3.099, 7.849], [4.089, 8.79, 12.247], [5.626, 4.54, 5.618], [3.855, 8.33, 7.932], [4.02, 8.399, 6.302], [4.667, 7.1, 5.566], [5.421, 1.825, 5.879], [1.115, 1.322, 8.058], [5.65, 10.06, 10.416], [2.792, 3.655, 7.893], [5.012, 0.698, 8.229], [2.661, 8.774, 8.954], [3.067, 4.83, 5.498], [4.443, 3.649, 12.299], [8.626, 5.834, 9.194], [1.602, 8.719, 20.263], [6.795, 7.294, 16.941], [2.186, 2.112, 25.501], [3.949, 7.94, 17.132], [3.873, 9.799, 21.305], [1.99, 2.611, 18.501], [7.436, 8.509, 25.074], [2.184, 5.923, 23.978], [0.435, 8.51, 25.076], [0.436, 3.259, 25.076], [7.436, 7.036, 23.686], [7.206, 0.856, 19.935], [0.435, 9.761, 23.491], [4.574, 0.015, 16.948], [0.436, 1.788, 23.686], [5.686, 7.364, 25.5], [0.436, 4.511, 23.493], [0.391, 1.582, 17.548], [9.183, 9.803, 25.447], [7.123, 7.914, 20.272], [2.026, 5.947, 21.896], [9.244, 8.58, 21.873], [9.184, 2.112, 25.5], [5.236, 5.233, 16.57], [3.936, 8.509, 25.077], [7.434, 1.786, 23.686], [5.474, 0.614, 18.808], [5.685, 5.923, 23.978], [5.692, 10.334, 21.82], [9.408, 2.646, 18.485], [5.778, 5.776, 21.826], [6.057, 5.359, 19.206], [2.185, 7.362, 25.502], [7.99, 3.829, 20.525], [5.684, 0.674, 23.975], [9.185, 7.362, 25.501], [9.395, 0.599, 16.577], [3.859, 7.746, 20.969], [3.933, 4.509, 23.495], [0.181, 9.702, 21.201], [7.435, 9.76, 23.49], [0.444, 4.92, 21.226], [3.933, 9.759, 23.492], [4.396, 9.425, 19.325], [2.183, 9.804, 25.45], [2.184, 0.674, 23.976], [0.436, 7.037, 23.687], [9.185, 0.674, 23.975], [5.685, 2.113, 25.5], [5.684, 4.555, 25.452], [3.922, 1.18, 20.12], [9.279, 5.85, 21.759], [7.435, 3.258, 25.076], [3.935, 1.787, 23.687], [3.387, 5.968, 19.198], [3.935, 7.036, 23.69], [7.433, 4.51, 23.493], [2.182, 4.554, 25.453], [7.513, 5.742, 20.787], [9.185, 5.923, 23.977], [8.873, 2.113, 20.315], [9.124, 0.655, 21.788], [2.91, 3.89, 20.507], [2.934, 8.018, 18.956], [3.876, 5.767, 21.193], [9.185, 4.552, 25.449], [2.1, 0.402, 21.83], [9.856, 4.555, 17.68], [5.686, 9.804, 25.449], [2.007, 1.953, 20.481], [7.626, 9.65, 21.359], [3.935, 3.258, 25.077], [9.335, 8.387, 16.976], [4.54, 3.292, 18.28], [4.087, 9.677, 14.804], [0.268, 2.955, 21.136], [6.628, 5.537, 17.539], [2.705, 10.372, 16.227], [3.622, 6.118, 15.48], [0.527, 5.05, 19.22], [0.318, 3.297, 16.59], [7.691, 0.884, 15.995], [2.733, 4.97, 16.962], [3.712, 4.839, 14.424], [2.106, 10.218, 17.886], [6.665, 1.597, 17.262], [1.491, 9.286, 15.542], [7.764, 1.958, 14.714], [10.168, 5.988, 16.172], [2.03, 1.43, 15.895], [0.423, 0.876, 19.686], [3.078, 4.13, 18.494], [5.005, 7.3, 14.966], [9.113, 9.431, 19.528], [0.248, 7.661, 16.094], [7.853, 4.396, 16.996], [8.062, 8.272, 18.551], [2.068, 6.834, 15.13], [5.442, 8.769, 16.234], [1.296, 7.62, 17.55], [10.139, 8.119, 14.281], [8.414, 6.307, 18.751], [6.621, 9.439, 17.97]]}, "structure_after_r2SCAN": {"cell_angstrom": [10.5, 10.5, 31.0], "elements": "O O O O O Si O Si O O O O Si O Si O Si O Si O O O O Si O Si Si Si O Si O O O Si O Si Si O Si Si O O Si O O Si O Si O O O O O O O Si Si O O O O Si O O O O O O Si O O Si O O O O Hf O Hf Hf Hf Hf O O O O O O O Hf O O O O O O Hf O Hf Hf O O O O O O Hf O O O O Hf O Hf O O O Hf O Hf O O O O Hf O O O O O Hf Hf Hf O O Hf Hf O O Hf O Hf Hf Hf O O O O Mo Mo Mo O O Mo O O O O O O O O O Mo O O Mo O Ta O Ta O O O O", "tags": "1110100010101001100111111110100100011111110100100011001110100000010000101121112222212122212111212212111121221121212122222211221222121111121121121111111111111111111111111111111", "positions_angstrom": [[4.151, 1.809, 10.54], [2.577, 7.803, 10.235], [5.658, 5.944, 11.688], [7.817, 4.798, 8.264], [10.342, 4.143, 12.458], [1.522, 1.25, 6.513], [5.402, 3.393, 8.007], [4.64, 0.647, 6.644], [5.95, 10.35, 13.034], [2.52, 8.545, 5.693], [4.012, 4.708, 10.03], [1.077, 5.396, 6.994], [4.468, 0.448, 9.713], [9.558, 6.74, 8.225], [8.636, 4.002, 7.108], [9.656, 0.841, 9.63], [2.9, 7.788, 11.83], [3.071, 0.876, 6.399], [10.462, 2.067, 8.867], [7.013, 8.254, 11.926], [1.729, 8.461, 12.695], [7.515, 6.721, 9.958], [3.648, 1.009, 12.966], [9.612, 5.466, 11.894], [10.132, 1.534, 12.104], [0.135, 8.315, 12.758], [6.623, 9.805, 11.667], [1.106, 8.886, 6.41], [8.098, 5.8, 12.39], [4.436, 5.568, 6.012], [0.708, 10.421, 5.95], [0.521, 2.97, 10.083], [4.964, 9.688, 6.011], [10.241, 6.297, 6.806], [1.336, 2.779, 5.908], [4.381, 10.103, 13.288], [4.29, 5.122, 11.574], [7.884, 0.254, 11.408], [3.563, 2.304, 11.98], [9.467, 0.366, 11.193], [3.181, 6.206, 12.092], [9.553, 5.16, 10.304], [2.011, 4.146, 6.54], [10.042, 9.433, 11.727], [1.316, 8.785, 8.037], [4.153, 4.334, 8.492], [2.021, 2.717, 12.108], [5.995, 3.208, 6.483], [0.04, 7.7, 6.028], [4.352, 5.691, 7.633], [10.415, 6.827, 12.165], [6.923, 10.246, 15.513], [7.597, 3.036, 6.377], [9.241, 5.176, 6.138], [3.029, 10.21, 9.598], [0.485, 2.854, 11.696], [7.053, 6.695, 11.513], [9.753, 3.099, 7.849], [4.081, 8.794, 12.359], [5.626, 4.54, 5.618], [3.855, 8.33, 7.932], [4.02, 8.399, 6.302], [4.667, 7.1, 5.566], [5.421, 1.825, 5.879], [1.115, 1.322, 8.058], [5.587, 10.031, 10.438], [2.792, 3.655, 7.893], [5.012, 0.698, 8.229], [2.661, 8.774, 8.954], [3.067, 4.83, 5.498], [4.359, 3.682, 12.332], [8.626, 5.834, 9.194], [1.687, 9.23, 20.377], [6.881, 7.674, 17.013], [2.15, 2.591, 25.592], [4.07, 8.26, 17.264], [3.835, 10.218, 21.397], [2.014, 3.024, 18.591], [7.4, 8.989, 25.165], [2.148, 6.402, 24.07], [0.399, 8.99, 25.168], [0.4, 3.738, 25.167], [7.4, 7.516, 23.777], [7.229, 1.235, 20.015], [0.399, 10.24, 23.583], [4.607, 0.372, 17.009], [0.4, 2.267, 23.777], [5.651, 7.844, 25.591], [0.4, 4.99, 23.584], [0.421, 2.019, 17.602], [9.147, 10.283, 25.538], [7.178, 8.311, 20.351], [1.976, 6.408, 21.987], [9.243, 9.032, 21.963], [9.148, 2.591, 25.591], [5.308, 5.584, 16.631], [3.9, 8.988, 25.168], [7.398, 2.266, 23.777], [5.488, 0.979, 18.906], [5.649, 6.402, 24.069], [5.663, 10.757, 21.89], [9.458, 3.076, 18.565], [5.76, 6.214, 21.915], [6.11, 5.783, 19.265], [2.149, 7.842, 25.593], [8.014, 4.241, 20.612], [5.648, 1.153, 24.066], [9.149, 7.842, 25.592], [9.4, 1.069, 16.625], [3.868, 8.164, 21.08], [3.897, 4.988, 23.586], [0.187, 10.153, 21.292], [7.399, 10.239, 23.581], [0.419, 5.334, 21.338], [3.897, 10.238, 23.584], [4.452, 9.804, 19.429], [2.147, 10.284, 25.541], [2.149, 1.153, 24.068], [0.4, 7.516, 23.778], [9.149, 1.154, 24.066], [5.649, 2.593, 25.592], [5.649, 5.034, 25.543], [3.896, 1.557, 20.169], [9.258, 6.297, 21.835], [7.399, 3.738, 25.168], [3.9, 2.266, 23.778], [3.372, 6.394, 19.332], [3.899, 7.515, 23.781], [7.397, 4.989, 23.584], [2.146, 5.033, 25.544], [7.488, 6.153, 20.883], [9.15, 6.403, 24.068], [8.884, 2.53, 20.378], [9.113, 1.089, 21.869], [2.881, 4.307, 20.638], [2.964, 8.449, 19.045], [3.84, 6.194, 21.33], [9.149, 5.032, 25.54], [2.075, 0.867, 21.938], [9.897, 4.979, 17.775], [5.65, 10.284, 25.54], [2.005, 2.383, 20.561], [7.612, 10.078, 21.462], [3.899, 3.738, 25.168], [9.396, 8.788, 17.012], [4.53, 3.794, 18.46], [4.111, 9.913, 14.901], [0.252, 3.371, 21.218], [6.704, 5.918, 17.6], [2.746, 10.756, 16.284], [3.737, 6.466, 15.546], [0.586, 5.45, 19.314], [0.382, 3.736, 16.675], [7.672, 1.315, 16.091], [2.804, 5.394, 17.038], [3.803, 5.218, 14.448], [2.192, 10.562, 17.949], [6.647, 1.994, 17.382], [1.502, 9.694, 15.589], [7.679, 2.397, 14.814], [10.295, 6.385, 16.284], [2.078, 1.823, 15.988], [0.437, 1.296, 19.75], [3.046, 4.589, 18.604], [5.132, 7.64, 15.055], [9.187, 9.821, 19.586], [0.316, 8.071, 16.174], [7.919, 4.76, 17.074], [8.122, 8.667, 18.64], [2.205, 7.239, 15.224], [5.496, 9.115, 16.334], [1.37, 8.06, 17.634], [10.204, 8.365, 14.334], [8.484, 6.697, 18.801], [6.671, 9.816, 18.065]]}, "run_times": ["melt and quench of 2 cells with the learned potential PET-MAD, 64 runs (175 atoms): 2,414 to 6,155 s each on 4 vCPUs (AMD EPYC, Intel Xeon).", "r²SCAN relaxation, 128 runs (175 atoms): 132 to 1,248 s each on 16 vCPUs (AMD EPYC, Intel Xeon).", "HSE06 single point, 4 runs (175 atoms): 655 to 1,782 s each on 16 vCPUs (AMD EPYC, Intel Xeon)."]}